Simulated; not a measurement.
{"formula": "Sr2O(CN2)", "space_group": "R-3m", "property": "point defect", "of": {"defect": "S on N's site"}, "method": {"name": "HSE06 supercell at one k-point, with the atoms held where r²SCAN left them after a search in PBEsol, and corrected for its size", "program": "VASP 6.6.1, with our DFT code for the band gap and the permittivities, and pydefect 0.10.1 for the correction"}, "notes": ["Charges from +1 to −3 were calculated, in a supercell of 48 atoms whose images lie 9.9 Å apart. There, at one mean-value k-point, away from Γ, VASP relaxed 19 defect structures with PBEsol, and then, with r²SCAN, the best at each charge that the defect held. A relaxation stops, often at its first step in the second functional, once it is predicted to gain under 4 meV more in the first or 8 meV in the second, and that gain is counted. One that runs out of steps may have up to 50 meV left. The size correction (after Kumagai and Oba) uses a static permittivity of 10.6 to 11.8 by axis.", "Only the nearest neighbours are listed, so longer bonds may be left out.", "The remaining notes are on the crystal's structure and ground state.", "The gap in r²SCAN is typically 20 to 30% too narrow, by our tests."], "caution": "Some of these results are doubtful; see the notes after them.", "structure": {"cell": {"a": 3.806, "c": 24.217}, "sites": [["Sr", "6c", 0, 0, 0.2268], ["C", "3a", 0, 0, 0], ["O", "3b", 0, 0, 0.5], ["N", "6c", 0, 0, 0.0507]], "relaxed_in": "r²SCAN", "starting_structure": "a calculated one, made by putting other elements into a structure from the Materials Project or the Crystallography Open Database and relaxing it with the learned potential PET-OMat"}, "values": {"host_band_gap_eV": 4.91, "stable_charges": [1, -1], "further_charges_may_be_stable": true, "transition_levels": [{"charges": "+1/-1", "above_valence_band_eV": 2.91, "below_conduction_band_eV": 2.01}]}, "ground_state": {"method": "r²SCAN", "program": "our DFT code", "energy_above_hull_meV_per_atom": 27, "magnetic_order": "none"}, "notes_on_the_results": {"notes": ["VASP then ran HSE06 on five of the defect's structures and on the perfect cell, with the atoms held. Those are the states that were stable in r²SCAN or might become so, and the hybrid hasn't tested any other charge. The valence-band top is the perfect cell's highest level, moved by r²SCAN's step from its k-point to the true top, and the gap of 4.9 eV is HSE06's by our DFT code.", "A charge of −2 isn't counted, since in r²SCAN the last carrier at −2 lies on the host, and is repelled by the defect.", "As the Fermi level rises through the gap, the defect's charge seems to go from +1 to −1, then −2. (+1/−1) lies 2.91 eV above the valence-band top and 2.01 eV below the conduction-band bottom. It takes more than one electron at once, but there the charge 0 lies 0.09 eV higher, so near that a negative U isn't shown. (−1/−2) isn't settled, and came out 4.74 eV above the valence-band top and 0.17 eV below the conduction-band bottom.", "Counting from the valence-band top, the study from r²SCAN's energies, in the same gap, has (+1/−1) at 2.81 eV; (−1/−2) at 4.62 eV. Not all of that study's levels are settled.", "At a charge of +1, it has 1 C at 1.58 Å, where N had 1 C at 1.23 Å. At a charge of −1, it has 1 C at 2.50 Å, 4 Sr at 2.70 to 3.12 Å and 1 N at 2.96 Å, where N had 1 C at 1.23 Å, 1 N at 2.45 Å and 3 Sr at 2.58 Å, and lies 1.0 Å off the site, and one C atom has moved 1.3 Å away from the defect's site. At a charge of −2, with one unpaired electron and 64% of the atoms' spin on one C and one N, it has 1 C at 2.61 Å, 4 Sr at 2.73 to 3.06 Å and 1 N at 3.07 Å, where N had 1 C at 1.23 Å, 1 N at 2.45 Å and 3 Sr at 2.58 Å, and lies 1.1 Å off the site, and one C atom has moved 1.3 Å away from the defect's site.", "At a charge of −1, HSE06 leaves a force of 0.9 eV/Å, net of any in the perfect cell, on an atom, so that state might gain up to some tenths of an eV by relaxing.", "That near the conduction-band bottom, and at so high a charge, (−1/−2) may not lie in the gap at all, given the error of the correction for the cell's size.", "HSE06 often makes so wide a gap too narrow, by a few tenths of an eV or, in the widest, by over 2 eV, so levels may lie further from one edge or both than is given, and one just inside the true gap may be missed."], "on_the_method": {"known_error": "Twenty donors' levels were 0.13 eV from measured ones on average, but the eight deeper than 0.1 eV were 0.3 off and the worst 1.2."}}, "run_times": {"this_property": ["Our DFT code, r²SCAN single point (6 atoms, 100 k-points): 4 s on 4 vCPUs (AMD EPYC).", "Our DFT code, HSE06 single point with band energies (6 atoms, 50 k-points, bands at 2 k-points): 16 s on 16 vCPUs (AMD EPYC).", "Our DFT code, r²SCAN single point with band energies (6 atoms, 256 k-points, bands at 4 k-points): 6 s on 4 vCPUs (AMD EPYC).", "Our DFT code, r²SCAN DFPT Γ-point phonons, permittivity and Born charges with their ground state (6 atoms, 100 k-points, further k-points of its own for the field's response): 22 s on 4 vCPUs (AMD EPYC).", "pydefect, finite-size charge corrections, 25 runs: 2 to 3 s each on 4 vCPUs, summing to 57 s.", "Its runs, timed or not, include those on the perfect crystal, and the semilocal search for the defect's structures."]}}